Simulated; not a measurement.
{"formula": "Mn3Te8", "space_group": "R-3", "property": "Bader charges", "method": {"name": "r²SCAN+rVV10, with Bader's analysis of the density", "program": "our DFT code", "known_error": "In our tests on over 100 crystals, our DFT code's and VASP's mean charges of an element differed by 0.01 e in the median, and by about 0.3 e at most, in perchlorates, where our DFT code's match a calculation with all the electrons."}, "notes": ["Sites are numbered by element in the order of the structure's list, and are given only where an element's atoms differ by 0.05 e or more.", "A Bader charge is not an oxidation state: in a salt it's usually smaller, and in an alloy it also counts how the atoms share the space.", "Our own script averages the atoms' charges, and gives any maximum of the density on a bond between two like atoms of a non-metal or metalloid to those atoms.", "Electrons between the atoms, as in an electride, count as an atom's unless the density has a maximum there.", "The values leave out spin–orbit coupling.", "The remaining notes are on the crystal's structure and ground state.", "r²SCAN+rVV10 can give a metal moments that are too large, or that the real one lacks, and can choose the wrong order."], "values": {"mean_charges_e": {"Mn": 0.95, "Te": -0.36}, "charges_of_unlike_sites_e": {"Te1": -0.41, "Te2": -0.34}, "mean_basin_volumes_Å3": {"Mn": 13.7, "Te": 33.8}}, "structure": {"cell": {"a": 9.706, "c": 11.46}, "sites": [["Mn", "9d", 0.5, 0, 0.5], ["Te", "6c", 0, 0, 0.1205], ["Te", "18f", -0.0131, 0.2398, 0.623]], "relaxed_in": "r²SCAN+rVV10", "starting_structure": "a calculated one from the Alexandria database"}, "ground_state": {"method": "r²SCAN+rVV10", "program": "our DFT code", "energy_above_hull_meV_per_atom": 40, "magnetic_order": "ferromagnetic"}, "run_times": {"this_property": ["Our DFT code, r²SCAN+rVV10 single point with Bader charges (11 atoms, 432 k-points, spin-polarised): 43 s on 16 vCPUs (AMD EPYC)."]}}